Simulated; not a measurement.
{"formula": "SnO2", "space_group": "P4_2/mnm", "property": "a structure, formation energy and energy above competing phases from up to four learned potentials", "method": {"name": "a look by learned potentials, starting from the crystal as relaxed in r²SCAN", "program": "UPET 0.3.1; MACE 0.3.16; ASE 3.30", "run_in": "the learned potential PET-MAD", "as_run": ["Learned potentials relaxed the crystal again, with its symmetry kept, so the structure and all values here come from their relaxations and not from DFT's. They give no moments and no gap. This is PET-MAD's structure."], "in_general": "Up to four learned potentials, and not DFT, relax the crystal, its elements and its likeliest competing phases: PET-MAD 1.6 and PET-OMATPES, which learned r²SCAN, and PET-OMat and MACE-MPA-0, which learned PBE. The first that suits it gives the values. None has dispersion or tells magnetic orders apart. For nine in ten dense, nonmagnetic crystals, volume was within 1% of r²SCAN's, and energy above competing phases within 25 meV per atom. ASE relaxes each structure, and our own scripts compare their energies. A gas is taken as a solid, with a fixed correction to r²SCAN's gas in the potentials that learned that functional."}, "notes": ["potential | learned from | space group | volume (Å³ per atom) | formation energy (eV per atom) | height above the lowest mixture (meV per atom) | height above the formula's lowest other listed structure (meV per atom)", "Fixed settings of the potentials' relaxations of a crystal and its competing phases, unless a run says otherwise: BFGS moves the atoms and the cell together, in steps of up to 0.15 Å, until the forces are under 0.003 eV/Å or ten energies in a row lie within 0.04 meV per atom. It stops after 300 steps, or fewer in a cell of over 20 atoms, and has then settled only if its energy moved by under 2 meV per atom in the last fifth of those steps."], "values": {"volume_in_a_learned_potential_at_its_own_relaxed_structure_in_Å³_per_atom": 12.09, "formation_energy_in_a_learned_potential_at_its_own_relaxed_structures_in_eV_per_atom": -1.86, "energy_above_competing_phases_in_a_learned_potential_at_its_own_relaxed_structures_in_meV_per_atom": -517}, "structure": {"cell": {"a": 4.76, "c": 3.201}, "sites": [["Sn", "2a", 0, 0, 0], ["O", "4f", 0.3059, 0.3059, 0]], "relaxed_in": "r²SCAN", "starting_structure": "a measured one from the Crystallography Open Database"}, "notes_on_the_results": {"notes": ["Learned potentials relaxed the crystal again, with its symmetry kept, so the structure and all values here come from their relaxations and not from DFT's. They give no moments and no gap. This is PET-MAD's structure.", "Relaxed SnO₂: space group P4_2/mnm, 6 atoms in the primitive cell, 12.09 Å³ per atom, 6.90 g/cm³", "{\"group\": \"P4_2/mnm\", \"cell\": {\"a\": 4.756, \"c\": 3.206}, \"sites\": [[\"Sn\", \"2a\", 0, 0, 0], [\"O\", \"4f\", 0.3062, 0.3062, 0]]}", "Neighbours: Sn has 6 O (2 at 2.06 and 4 at 2.07 Å) [SnO₆ octahedron, angles 78 to 102°]. O has 3 Sn (1 at 2.06 and 2 at 2.07 Å). The shortest Sn–Sn distance is 3.21 Å.", "PET-MAD | r²SCAN | P4_2/mnm | 12.09 | −1.860 | −517 | −10", "PET-OMATPES | r²SCAN | P4_2/mnm | 12.14 | −1.847 | −518 | −11", "PET-OMat | PBE | P4_2/mnm | 12.63 | −1.636 | −409 | −11", "MACE-MPA-0 | PBE | P4_2/mnm | 12.53 | −1.588 | −393 | −10", "Each potential's energies are on its own scale. It relaxed the elements too, and the listed phases that were likeliest to compete: one compound of another formula and one other structure of this formula. In PET-MAD the energy above these competing phases is −517 meV per atom, which is the height above the mixture.", "In PET-MAD, PET-OMATPES and PET-OMat, the lowest mixture is 83% Sn₂O₃ (from OQMD, space group R-3) and 17% elemental O (based on a solid in space group C2/m), by atoms. In MACE-MPA-0, it is 83% Sn₂O₃ (from OQMD, space group R-3) and 17% elemental O (based on a solid in space group Cmmm, relaxed from C2/m), by atoms. In each potential, the formula's lowest other listed structure is SnO₂ (from the Materials Project, space group Pbcn).", "Relaxing the crystal took 7 steps in PET-MAD, 9 steps in PET-OMATPES (from PET-MAD's result), 6 steps in PET-OMat and 8 steps in MACE-MPA-0."]}, "run_times": {"this_calculation": ["The learned potentials MACE-MPA-0, PET-MAD, PET-OMat and PET-OMATPES, relaxation in each, 9 runs: from 15 s (6 atoms) to 48 s (8 atoms) on 4 vCPUs (AMD EPYC), summing to 4.3 min."]}}